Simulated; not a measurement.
{"material": "amorphous Al₀.₉Zr₀.₁O₁.₃₃N₀.₁₅ on GaN", "family": "amorphous insulators on GaN and silicon carbide", "design": {"channel": "GaN", "host": "Al", "guest": "Zr", "share": 0.1, "nitrogen": 0.1}, "what": "one periodic stack of amorphous Al₀.₉Zr₀.₁O₁.₃₃N₀.₁₅ and GaN(0001), with two interfaces", "formula": "Al46Ga120Zr5H18N128O76", "method": "Quenched from the melt with the learned potential PET-MAD, and partly relaxed in r²SCAN with the channel's inner planes held. The barriers use this stack's line-up, HSE06 edges for the channel, and dielectric-dependent PBE0 edges for the vibrating glass. The channel is two mirrored halves, whose backs are capped with hydrogen and face each other across a gap.", "check_against_measurements": {"summary": "Barriers for holes were compared with 18 photoemission values from three groups, mostly of simple oxides on GaN. A change of insulator within one group's values was 0.63 eV off, against 1.03 eV for predicting no change, but among the metal oxides alone it was hardly better than predicting no change. Barriers for electrons failed the same check (1.6 eV off, no better than no change), and oxynitrides, the interface's own dipole and the other properties are unchecked.", "properties": {"barrier for holes": {"bar": "missed, with an error in a change of 0.63 eV, where 0.5 was allowed and predicting no change gives 1.03", "least_change_taken_as_resolved": "0.65 eV"}}, "failed": {"barrier for electrons": "an error in a change of 1.63 eV, against a bar of 0.50 and 1.60 for predicting no change"}}, "known_limit": "Against 12 measured cases on GaN and SiC, ten of this method's conduction edges were within about 0.8 eV, as often high as low. MgO's was about 3 eV too low, and that of an oxide of Al and Ti 1.5 eV too high. So a change in the barrier for electrons between insulators was no better than predicting none.", "caveats": ["By our own rule, a cell is partly crystallised if its cations' strongest Bragg peak is over half a perfect crystal's. Glassy ones have 0.15 to 0.4 of it, and some lie between.", "The hybrid's gaps of these glasses can miss those of real films by about 2 eV either way. Silica's is 9.9 eV against a measured 8.9 (Afanas'ev and Stesmans, 2000), and MgO's barriers on GaN are 2.3 eV for holes and 0.1 for electrons, against a measured 1.2 and 2.8 (Supardan and colleagues, 2019)."], "against_photoemission": "This very pair wasn't compared. In the check's Al₂O₃ on GaN, the insulator's conduction edge over the channel's valence edge is 0.13 eV above the median of 3 series of measurements (whose values span 0.8 eV), and the barrier for holes is within 0.1 eV of the median of 2 series of measurements (whose values span 0.8 eV). Nitrogen moves the valence edge, and this design may miss by another amount.", "quench_ps": 13.8, "partly_crystallised": false, "strongest_bragg_peak_of_the_cations": 0.215, "barriers_ev": {"electrons": 2.53, "holes": 0.853}, "r2scan_gap_at_one_k_point_ev": 0.74, "largest_force_left_ev_angstrom": 0.096, "structure_from_learned_potential": {"lattice_angstrom": [[9.567, 5.524, 0.0], [-9.567, 5.524, 0.0], [0.0, 0.0, 45.983]], "sites_fractional": [["Ga", 0.0104, 0.5178, 0.6105], ["Ga", 0.1777, 0.8453, 0.6083], ["Ga", 0.992, 0.9988, 0.6126], ["Ga", 0.1639, 0.3397, 0.6098], ["Ga", 0.3395, 0.6725, 0.6078], ["Ga", 0.3278, 0.1731, 0.6089], ["Ga", 0.4959, 0.4982, 0.6105], ["Ga", 0.665, 0.8345, 0.6113], ["Ga", 0.5135, 0.012, 0.6092], ["Ga", 0.6612, 0.3382, 0.6108], ["Ga", 0.8361, 0.6696, 0.6104], ["Ga", 0.836, 0.1822, 0.611], ["N", 0.176, 0.6788, 0.5948], ["N", 0.343, 0.0129, 0.596], ["N", 0.1571, 0.1672, 0.5968], ["N", 0.3337, 0.5028, 0.5958], ["N", 0.5047, 0.8398, 0.5958], ["N", 0.4959, 0.3361, 0.5957], ["N", 0.667, 0.6666, 0.5969], ["N", 0.8298, 0.0065, 0.5983], ["N", 0.6731, 0.1815, 0.5947], ["N", 0.8346, 0.5034, 0.5975], ["N", 0.0039, 0.8378, 0.5973], ["N", 0.0043, 0.3471, 0.5958], ["Ga", 0.1674, 0.6676, 0.5529], ["Ga", 0.3354, 0.002, 0.5535], ["Ga", 0.1646, 0.1663, 0.554], ["Ga", 0.3334, 0.4998, 0.5534], ["Ga", 0.5013, 0.8346, 0.5534], ["Ga", 0.5, 0.3337, 0.5534], ["Ga", 0.6666, 0.6664, 0.5541], ["Ga", 0.8327, 0.0012, 0.5548], ["Ga", 0.6682, 0.1691, 0.5533], ["Ga", 0.8334, 0.4997, 0.5543], ["Ga", 0.0003, 0.8341, 0.554], ["Ga", 0.0003, 0.3349, 0.5538], ["N", 0.0, 0.5, 0.5398], ["N", 0.1667, 0.8333, 0.5398], ["N", 0.0, 0.0, 0.5398], ["N", 0.1667, 0.3333, 0.5398], ["N", 0.3333, 0.6667, 0.5398], ["N", 0.3333, 0.1667, 0.5398], ["N", 0.5, 0.5, 0.5398], ["N", 0.6667, 0.8333, 0.5398], ["N", 0.5, 0.0, 0.5398], ["N", 0.6667, 0.3333, 0.5398], ["N", 0.8333, 0.6667, 0.5398], ["N", 0.8333, 0.1667, 0.5398], ["Ga", 0.0, 0.5, 0.4972], ["Ga", 0.1667, 0.8333, 0.4972], ["Ga", 0.0, 0.0, 0.4972], ["Ga", 0.1667, 0.3333, 0.4972], ["Ga", 0.3333, 0.6667, 0.4972], ["Ga", 0.3333, 0.1667, 0.4972], ["Ga", 0.5, 0.5, 0.4972], ["Ga", 0.6667, 0.8333, 0.4972], ["Ga", 0.5, 0.0, 0.4972], ["Ga", 0.6667, 0.3333, 0.4972], ["Ga", 0.8333, 0.6667, 0.4972], ["Ga", 0.8333, 0.1667, 0.4972], ["N", 0.1667, 0.6667, 0.4833], ["N", 0.3333, 1.0, 0.4833], ["N", 0.1667, 0.1667, 0.4833], ["N", 0.3333, 0.5, 0.4833], ["N", 0.5, 0.8333, 0.4833], ["N", 0.5, 0.3333, 0.4833], ["N", 0.6667, 0.6667, 0.4833], ["N", 0.8333, 1.0, 0.4833], ["N", 0.6667, 0.1667, 0.4833], ["N", 0.8333, 0.5, 0.4833], ["N", 0.0, 0.8333, 0.4833], ["N", 1.0, 0.3333, 0.4833], ["Ga", 0.1667, 0.6667, 0.4407], ["Ga", 0.3333, 1.0, 0.4407], ["Ga", 0.1667, 0.1667, 0.4407], ["Ga", 0.3333, 0.5, 0.4407], ["Ga", 0.5, 0.8333, 0.4407], ["Ga", 0.5, 0.3333, 0.4407], ["Ga", 0.6667, 0.6667, 0.4407], ["Ga", 0.8333, 1.0, 0.4407], ["Ga", 0.6667, 0.1667, 0.4407], ["Ga", 0.8333, 0.5, 0.4407], ["Ga", 0.0, 0.8333, 0.4407], ["Ga", 1.0, 0.3333, 0.4407], ["N", 0.0, 0.5, 0.4268], ["N", 0.1667, 0.8333, 0.4268], ["N", 0.0, 0.0, 0.4268], ["N", 0.1667, 0.3333, 0.4268], ["N", 0.3333, 0.6667, 0.4268], ["N", 0.3333, 0.1667, 0.4268], ["N", 0.5, 0.5, 0.4268], ["N", 0.6667, 0.8333, 0.4268], ["N", 0.5, 0.0, 0.4268], ["N", 0.6667, 0.3333, 0.4268], ["N", 0.8333, 0.6667, 0.4268], ["N", 0.8333, 0.1667, 0.4268], ["Ga", 0.0, 0.5, 0.3842], ["Ga", 0.1667, 0.8333, 0.3842], ["Ga", 0.0, 0.0, 0.3842], ["Ga", 0.1667, 0.3333, 0.3842], ["Ga", 0.3333, 0.6667, 0.3842], ["Ga", 0.3333, 0.1667, 0.3842], ["Ga", 0.5, 0.5, 0.3842], ["Ga", 0.6667, 0.8333, 0.3842], ["Ga", 0.5, 0.0, 0.3842], ["Ga", 0.6667, 0.3333, 0.3842], ["Ga", 0.8333, 0.6667, 0.3842], ["Ga", 0.8333, 0.1667, 0.3842], ["N", 0.1667, 0.6667, 0.3703], ["N", 0.3333, 1.0, 0.3703], ["N", 0.1667, 0.1667, 0.3703], ["N", 0.3333, 0.5, 0.3703], ["N", 0.5, 0.8333, 0.3703], ["N", 0.5, 0.3333, 0.3703], ["N", 0.6667, 0.6667, 0.3703], ["N", 0.8333, 1.0, 0.3703], ["N", 0.6667, 0.1667, 0.3703], ["N", 0.8333, 0.5, 0.3703], ["N", 0.0, 0.8333, 0.3703], ["N", 1.0, 0.3333, 0.3703], ["H", 0.3333, 1.0, 0.3481], ["H", 0.1667, 0.1667, 0.3481], ["H", 0.3333, 0.5, 0.3481], ["H", 0.5, 0.8333, 0.3481], ["H", 0.6667, 0.6667, 0.3481], ["H", 0.6667, 0.1667, 0.3481], ["H", 0.8333, 0.5, 0.3481], ["H", 0.0, 0.8333, 0.3481], ["H", 1.0, 0.3333, 0.3481], ["Ga", 0.0023, 0.5013, 0.9969], ["Ga", 0.1622, 0.8326, 0.0007], ["Ga", 0.0051, 0.0102, 0.0027], ["Ga", 0.1718, 0.3381, 0.0016], ["Ga", 0.3362, 0.6677, 0.0013], ["Ga", 0.3352, 0.1674, 0.0022], ["Ga", 0.5034, 0.5028, 0.0016], ["Ga", 0.674, 0.835, 0.9999], ["Ga", 0.4928, 0.992, 0.9985], ["Ga", 0.6687, 0.3264, 0.9972], ["Ga", 0.8335, 0.6644, 0.0008], ["Ga", 0.829, 0.1593, 0.9998], ["N", 0.1678, 0.6682, 0.0134], ["N", 0.3313, 0.9975, 0.0142], ["N", 0.1733, 0.1729, 0.0159], ["N", 0.3367, 0.503, 0.0154], ["N", 0.5051, 0.8338, 0.0133], ["N", 0.5054, 0.3343, 0.0125], ["N", 0.6699, 0.6673, 0.0148], ["N", 0.8347, 0.9998, 0.0155], ["N", 0.6616, 0.1599, 0.0134], ["N", 0.8328, 0.4958, 0.0125], ["N", 0.9978, 0.8357, 0.0139], ["N", 0.9985, 0.3314, 0.0118], ["Ga", 0.1664, 0.6664, 0.0562], ["Ga", 0.3335, 0.9993, 0.0567], ["Ga", 0.1677, 0.1677, 0.0577], ["Ga", 0.334, 0.5005, 0.0573], ["Ga", 0.5014, 0.8341, 0.0562], ["Ga", 0.5018, 0.3338, 0.0561], ["Ga", 0.6675, 0.6674, 0.0569], ["Ga", 0.833, 1.0, 0.0572], ["Ga", 0.6657, 0.1658, 0.0559], ["Ga", 0.8331, 0.4986, 0.0556], ["Ga", 0.9996, 0.8335, 0.0567], ["Ga", 0.9993, 0.3331, 0.0556], ["N", 0.0, 0.5, 0.0704], ["N", 0.1667, 0.8333, 0.0704], ["N", 0.0, 0.0, 0.0704], ["N", 0.1667, 0.3333, 0.0704], ["N", 0.3333, 0.6667, 0.0704], ["N", 0.3333, 0.1667, 0.0704], ["N", 0.5, 0.5, 0.0704], ["N", 0.6667, 0.8333, 0.0704], ["N", 0.5, 0.0, 0.0704], ["N", 0.6667, 0.3333, 0.0704], ["N", 0.8333, 0.6667, 0.0704], ["N", 0.8333, 0.1667, 0.0704], ["Ga", 0.0, 0.5, 0.113], ["Ga", 0.1667, 0.8333, 0.113], ["Ga", 0.0, 0.0, 0.113], ["Ga", 0.1667, 0.3333, 0.113], ["Ga", 0.3333, 0.6667, 0.113], ["Ga", 0.3333, 0.1667, 0.113], ["Ga", 0.5, 0.5, 0.113], ["Ga", 0.6667, 0.8333, 0.113], ["Ga", 0.5, 0.0, 0.113], ["Ga", 0.6667, 0.3333, 0.113], ["Ga", 0.8333, 0.6667, 0.113], ["Ga", 0.8333, 0.1667, 0.113], ["N", 0.1667, 0.6667, 0.1269], ["N", 0.3333, 1.0, 0.1269], ["N", 0.1667, 0.1667, 0.1269], ["N", 0.3333, 0.5, 0.1269], ["N", 0.5, 0.8333, 0.1269], ["N", 0.5, 0.3333, 0.1269], ["N", 0.6667, 0.6667, 0.1269], ["N", 0.8333, 1.0, 0.1269], ["N", 0.6667, 0.1667, 0.1269], ["N", 0.8333, 0.5, 0.1269], ["N", 0.0, 0.8333, 0.1269], ["N", 1.0, 0.3333, 0.1269], ["Ga", 0.1667, 0.6667, 0.1694], ["Ga", 0.3333, 1.0, 0.1694], ["Ga", 0.1667, 0.1667, 0.1694], ["Ga", 0.3333, 0.5, 0.1694], ["Ga", 0.5, 0.8333, 0.1694], ["Ga", 0.5, 0.3333, 0.1694], ["Ga", 0.6667, 0.6667, 0.1694], ["Ga", 0.8333, 1.0, 0.1694], ["Ga", 0.6667, 0.1667, 0.1694], ["Ga", 0.8333, 0.5, 0.1694], ["Ga", 0.0, 0.8333, 0.1694], ["Ga", 1.0, 0.3333, 0.1694], ["N", 0.0, 0.5, 0.1834], ["N", 0.1667, 0.8333, 0.1834], ["N", 0.0, 0.0, 0.1834], ["N", 0.1667, 0.3333, 0.1834], ["N", 0.3333, 0.6667, 0.1834], ["N", 0.3333, 0.1667, 0.1834], ["N", 0.5, 0.5, 0.1834], ["N", 0.6667, 0.8333, 0.1834], ["N", 0.5, 0.0, 0.1834], ["N", 0.6667, 0.3333, 0.1834], ["N", 0.8333, 0.6667, 0.1834], ["N", 0.8333, 0.1667, 0.1834], ["Ga", 0.0, 0.5, 0.2259], ["Ga", 0.1667, 0.8333, 0.2259], ["Ga", 0.0, 0.0, 0.2259], ["Ga", 0.1667, 0.3333, 0.2259], ["Ga", 0.3333, 0.6667, 0.2259], ["Ga", 0.3333, 0.1667, 0.2259], ["Ga", 0.5, 0.5, 0.2259], ["Ga", 0.6667, 0.8333, 0.2259], ["Ga", 0.5, 0.0, 0.2259], ["Ga", 0.6667, 0.3333, 0.2259], ["Ga", 0.8333, 0.6667, 0.2259], ["Ga", 0.8333, 0.1667, 0.2259], ["N", 0.1667, 0.6667, 0.2398], ["N", 0.3333, 1.0, 0.2398], ["N", 0.1667, 0.1667, 0.2398], ["N", 0.3333, 0.5, 0.2398], ["N", 0.5, 0.8333, 0.2398], ["N", 0.5, 0.3333, 0.2398], ["N", 0.6667, 0.6667, 0.2398], ["N", 0.8333, 1.0, 0.2398], ["N", 0.6667, 0.1667, 0.2398], ["N", 0.8333, 0.5, 0.2398], ["N", 0.0, 0.8333, 0.2398], ["N", 1.0, 0.3333, 0.2398], ["H", 0.3333, 1.0, 0.262], ["H", 0.1667, 0.1667, 0.262], ["H", 0.3333, 0.5, 0.262], ["H", 0.5, 0.8333, 0.262], ["H", 0.6667, 0.6667, 0.262], ["H", 0.6667, 0.1667, 0.262], ["H", 0.8333, 0.5, 0.262], ["H", 0.0, 0.8333, 0.262], ["H", 1.0, 0.3333, 0.262], ["O", 0.4046, 0.601, 0.702], ["O", 0.6714, 0.2775, 0.9579], ["Al", 0.8591, 0.9989, 0.9433], ["Al", 0.0397, 0.4621, 0.7635], ["Zr", 0.2012, 0.8282, 0.8833], ["O", 0.6255, 0.5964, 0.6903], ["Zr", 0.6737, 0.2007, 0.6747], ["O", 0.1112, 0.4559, 0.6998], ["Al", 0.8213, 0.108, 0.7868], ["O", 0.027, 0.835, 0.7549], ["O", 0.5646, 0.7313, 0.8525], ["Al", 0.6923, 0.334, 0.9202], ["O", 0.3542, 0.6613, 0.9611], ["O", 0.3222, 0.8354, 0.8527], ["O", 0.4515, 0.0591, 0.69], ["O", 0.0496, 0.316, 0.7502], ["O", 0.087, 0.9979, 0.8128], ["N", 0.0864, 0.1672, 0.7011], ["O", 0.1968, 0.1551, 0.7593], ["Zr", 0.1873, 0.9584, 0.7776], ["Al", 0.6804, 0.6705, 0.944], ["O", 0.1312, 0.7903, 0.808], ["Al", 0.2325, 0.7214, 0.6636], ["O", 0.8669, 0.442, 0.9046], ["Al", 0.2983, 0.795, 0.8162], ["O", 0.8002, 0.4853, 0.8082], ["O", 0.2875, 0.1615, 0.6492], ["Al", 0.5727, 0.6616, 0.7228], ["O", 0.232, 0.3624, 0.9621], ["O", 0.8845, 0.8458, 0.7018], ["O", 0.7021, 0.1823, 0.9094], ["O", 0.8422, 0.0539, 0.7501], ["Al", 0.9156, 0.5785, 0.672], ["Al", 0.3112, 0.0044, 0.9456], ["O", 0.2883, 0.99, 0.9086], ["O", 0.0199, 0.0879, 0.9652], ["O", 0.5541, 0.3525, 0.912], ["O", 0.868, 0.9795, 0.8507], ["N", 0.9963, 0.1987, 0.803], ["O", 0.0532, 0.4844, 0.8018], ["O", 0.7837, 0.1446, 0.706], ["O", 0.8625, 0.2516, 0.6488], ["O", 0.4231, 0.4444, 0.8633], ["O", 0.8724, 0.4344, 0.7528], ["Al", 0.5694, 0.4748, 0.8865], ["Al", 0.7154, 0.5684, 0.8272], ["N", 0.6504, 0.648, 0.9061], ["O", 0.2164, 0.5934, 0.7525], ["Al", 0.5871, 0.5364, 0.7717], ["O", 0.1466, 0.8599, 0.9603], ["O", 0.7779, 0.0936, 0.9614], ["Al", 0.2504, 0.1424, 0.7225], ["O", 0.3155, 0.0283, 0.7407], ["Al", 0.4773, 0.6326, 0.6665], ["Al", 0.8738, 0.583, 0.8824], ["Al", 0.3329, 0.5754, 0.7771], ["O", 0.229, 0.7091, 0.916], ["Al", 0.248, 0.3977, 0.8802], ["Al", 0.363, 0.5184, 0.9451], ["O", 0.6424, 0.8316, 0.7102], ["Al", 0.1349, 0.2576, 0.7755], ["O", 0.4495, 0.4664, 0.6512], ["Al", 0.0147, 0.8236, 0.831], ["O", 0.0755, 0.9075, 0.8661], ["O", 0.1782, 0.9955, 0.6947], ["O", 0.8279, 0.7547, 0.8237], ["O", 0.6393, 0.7691, 0.6502], ["Al", 0.6415, 0.1045, 0.9439], ["Al", 0.9861, 0.7851, 0.9397], ["Al", 0.4242, 0.569, 0.8349], ["Al", 0.8005, 0.4409, 0.7192], ["O", 0.836, 0.658, 0.6519], ["O", 0.5208, 0.5419, 0.9616], ["Al", 0.0589, 0.5505, 0.9226], ["N", 0.4579, 0.9734, 0.9562], ["O", 0.5651, 0.5623, 0.8096], ["Al", 0.2331, 0.2767, 0.6732], ["Al", 0.9446, 0.5025, 0.828], ["O", 0.6852, 0.939, 0.802], ["Al", 0.0215, 0.9941, 0.6855], ["O", 0.3557, 0.6787, 0.649], ["O", 0.368, 0.2964, 0.6986], ["O", 0.8921, 0.0933, 0.9093], ["O", 0.082, 0.4133, 0.9054], ["O", 0.9006, 0.6213, 0.7094], ["Zr", 0.0355, 0.0513, 0.8886], ["Al", 0.393, 0.7971, 0.9351], ["Al", 0.8859, 0.7468, 0.7318], ["O", 0.2562, 0.4106, 0.794], ["Al", 0.6916, 0.9854, 0.7271], ["O", 0.8318, 0.6688, 0.9596], ["N", 0.7037, 0.1805, 0.7849], ["Al", 0.3064, 0.031, 0.6685], ["O", 0.8621, 0.4041, 0.6859], ["O", 0.9368, 0.3618, 0.8484], ["N", 0.715, 0.5108, 0.863], ["O", 0.9996, 0.6475, 0.8527], ["O", 0.382, 0.9426, 0.7928], ["O", 0.5303, 0.9576, 0.743], ["Al", 0.0176, 0.0961, 0.8301], ["Al", 0.5347, 0.7059, 0.8922], ["Al", 0.5439, 0.4038, 0.6809], ["O", 0.722, 0.8367, 0.9603], ["O", 0.5851, 0.049, 0.6459], ["O", 0.716, 0.6635, 0.7469], ["O", 0.1481, 0.3434, 0.6505], ["N", 0.0903, 0.2307, 0.8607], ["O", 0.1946, 0.2114, 0.9105], ["Al", 0.7242, 0.3511, 0.7802], ["O", 0.6311, 0.3444, 0.7059], ["Al", 0.0918, 0.3672, 0.828], ["O", 0.5996, 0.3892, 0.7679], ["Al", 0.2533, 0.598, 0.7146], ["Zr", 0.9062, 0.2674, 0.8884], ["Al", 0.9563, 0.1892, 0.7227], ["Al", 0.3893, 0.945, 0.7204], ["Al", 0.1861, 0.197, 0.9478], ["O", 0.9995, 0.6944, 0.9094], ["O", 0.015, 0.5257, 0.9586], ["O", 0.941, 0.9448, 0.6512], ["O", 0.2802, 0.7676, 0.702], ["Al", 0.5554, 0.0069, 0.7823], ["O", 0.3622, 0.5371, 0.9075], ["O", 0.467, 0.581, 0.7554], ["Al", 0.7718, 0.7607, 0.6712], ["O", 0.306, 0.1477, 0.9617], ["O", 0.3754, 0.6876, 0.8066], ["O", 0.6198, 0.3358, 0.6511], ["Al", 0.0177, 0.3955, 0.6671], ["O", 0.9514, 0.9112, 0.9249], ["O", 0.5276, 0.8359, 0.9117], ["N", 0.0571, 0.5746, 0.6513], ["O", 0.2427, 0.5003, 0.8484], ["Al", 0.7223, 0.8468, 0.8314], ["O", 0.2396, 0.8725, 0.6482]]}, "structure_after_r2scan": {"lattice_angstrom": [[9.567, 5.524, 0.0], [-9.567, 5.524, 0.0], [0.0, 0.0, 45.983]], "sites_fractional": [["Ga", 0.0059, 0.5109, 0.6105], ["Ga", 0.1745, 0.8389, 0.6084], ["Ga", 0.9904, 0.9938, 0.6123], ["Ga", 0.1615, 0.3339, 0.61], ["Ga", 0.336, 0.667, 0.6081], ["Ga", 0.3251, 0.1672, 0.6092], ["Ga", 0.4934, 0.4929, 0.6106], ["Ga", 0.6622, 0.8283, 0.6122], ["Ga", 0.5101, 0.0054, 0.6092], ["Ga", 0.6576, 0.332, 0.6109], ["Ga", 0.8334, 0.6647, 0.6107], ["Ga", 0.8324, 0.1751, 0.6111], ["N", 0.1726, 0.6728, 0.5949], ["N", 0.3399, 0.0072, 0.5961], ["N", 0.1557, 0.163, 0.5966], ["N", 0.3313, 0.4981, 0.5959], ["N", 0.5022, 0.8336, 0.596], ["N", 0.493, 0.331, 0.5957], ["N", 0.6651, 0.6623, 0.597], ["N", 0.8267, 0.0003, 0.5983], ["N", 0.67, 0.176, 0.5948], ["N", 0.831, 0.4981, 0.5974], ["N", 0.0017, 0.8324, 0.5971], ["N", 0.0013, 0.3411, 0.5959], ["Ga", 0.1672, 0.6671, 0.5531], ["Ga", 0.3351, 0.0015, 0.5536], ["Ga", 0.1644, 0.166, 0.554], ["Ga", 0.333, 0.4992, 0.5536], ["Ga", 0.5011, 0.8338, 0.5537], ["Ga", 0.4996, 0.3332, 0.5536], ["Ga", 0.6664, 0.666, 0.5543], ["Ga", 0.8321, 0.0003, 0.5549], ["Ga", 0.6679, 0.1687, 0.5534], ["Ga", 0.8328, 0.4992, 0.5544], ["Ga", 1.0, 0.8333, 0.5541], ["Ga", 0.0001, 0.3344, 0.554], ["N", 0.0, 0.5, 0.5398], ["N", 0.1667, 0.8333, 0.5398], ["N", 0.0, 0.0, 0.5398], ["N", 0.1667, 0.3333, 0.5398], ["N", 0.3333, 0.6667, 0.5398], ["N", 0.3333, 0.1667, 0.5398], ["N", 0.5, 0.5, 0.5398], ["N", 0.6667, 0.8333, 0.5398], ["N", 0.5, 0.0, 0.5398], ["N", 0.6667, 0.3333, 0.5398], ["N", 0.8333, 0.6667, 0.5398], ["N", 0.8333, 0.1667, 0.5398], ["Ga", 0.0, 0.5, 0.4972], ["Ga", 0.1667, 0.8333, 0.4972], ["Ga", 0.0, 0.0, 0.4972], ["Ga", 0.1667, 0.3333, 0.4972], ["Ga", 0.3333, 0.6667, 0.4972], ["Ga", 0.3333, 0.1667, 0.4972], ["Ga", 0.5, 0.5, 0.4972], ["Ga", 0.6667, 0.8333, 0.4972], ["Ga", 0.5, 0.0, 0.4972], ["Ga", 0.6667, 0.3333, 0.4972], ["Ga", 0.8333, 0.6667, 0.4972], ["Ga", 0.8333, 0.1667, 0.4972], ["N", 0.1667, 0.6667, 0.4833], ["N", 0.3333, 1.0, 0.4833], ["N", 0.1667, 0.1667, 0.4833], ["N", 0.3333, 0.5, 0.4833], ["N", 0.5, 0.8333, 0.4833], ["N", 0.5, 0.3333, 0.4833], ["N", 0.6667, 0.6667, 0.4833], ["N", 0.8333, 1.0, 0.4833], ["N", 0.6667, 0.1667, 0.4833], ["N", 0.8333, 0.5, 0.4833], ["N", 0.0, 0.8333, 0.4833], ["N", 1.0, 0.3333, 0.4833], ["Ga", 0.1667, 0.6667, 0.4407], ["Ga", 0.3333, 1.0, 0.4407], ["Ga", 0.1667, 0.1667, 0.4407], ["Ga", 0.3333, 0.5, 0.4407], ["Ga", 0.5, 0.8333, 0.4407], ["Ga", 0.5, 0.3333, 0.4407], ["Ga", 0.6667, 0.6667, 0.4407], ["Ga", 0.8333, 1.0, 0.4407], ["Ga", 0.6667, 0.1667, 0.4407], ["Ga", 0.8333, 0.5, 0.4407], ["Ga", 0.0, 0.8333, 0.4407], ["Ga", 1.0, 0.3333, 0.4407], ["N", 0.0, 0.5, 0.4268], ["N", 0.1667, 0.8333, 0.4268], ["N", 0.0, 0.0, 0.4268], ["N", 0.1667, 0.3333, 0.4268], ["N", 0.3333, 0.6667, 0.4268], ["N", 0.3333, 0.1667, 0.4268], ["N", 0.5, 0.5, 0.4268], ["N", 0.6667, 0.8333, 0.4268], ["N", 0.5, 0.0, 0.4268], ["N", 0.6667, 0.3333, 0.4268], ["N", 0.8333, 0.6667, 0.4268], ["N", 0.8333, 0.1667, 0.4268], ["Ga", 0.0, 0.5, 0.3842], ["Ga", 0.1667, 0.8333, 0.3842], ["Ga", 0.0, 0.0, 0.3842], ["Ga", 0.1667, 0.3333, 0.3842], ["Ga", 0.3333, 0.6667, 0.3842], ["Ga", 0.3333, 0.1667, 0.3842], ["Ga", 0.5, 0.5, 0.3842], ["Ga", 0.6667, 0.8333, 0.3842], ["Ga", 0.5, 0.0, 0.3842], ["Ga", 0.6667, 0.3333, 0.3842], ["Ga", 0.8333, 0.6667, 0.3842], ["Ga", 0.8333, 0.1667, 0.3842], ["N", 0.1667, 0.6667, 0.3703], ["N", 0.3333, 1.0, 0.3703], ["N", 0.1667, 0.1667, 0.3703], ["N", 0.3333, 0.5, 0.3703], ["N", 0.5, 0.8333, 0.3703], ["N", 0.5, 0.3333, 0.3703], ["N", 0.6667, 0.6667, 0.3703], ["N", 0.8333, 1.0, 0.3703], ["N", 0.6667, 0.1667, 0.3703], ["N", 0.8333, 0.5, 0.3703], ["N", 0.0, 0.8333, 0.3703], ["N", 1.0, 0.3333, 0.3703], ["H", 0.3333, 1.0, 0.3481], ["H", 0.1667, 0.1667, 0.3481], ["H", 0.3333, 0.5, 0.3481], ["H", 0.5, 0.8333, 0.3481], ["H", 0.6667, 0.6667, 0.3481], ["H", 0.6667, 0.1667, 0.3481], ["H", 0.8333, 0.5, 0.3481], ["H", 0.0, 0.8333, 0.3481], ["H", 1.0, 0.3333, 0.3481], ["Ga", 0.0021, 0.4998, 0.9973], ["Ga", 0.1614, 0.8312, 0.0005], ["Ga", 0.0046, 0.0098, 0.0022], ["Ga", 0.1713, 0.3366, 0.0013], ["Ga", 0.3358, 0.6664, 0.001], ["Ga", 0.3339, 0.166, 0.0015], ["Ga", 0.5032, 0.502, 0.0015], ["Ga", 0.6739, 0.8337, 0.9996], ["Ga", 0.4911, 0.9901, 0.9982], ["Ga", 0.6683, 0.3245, 0.9971], ["Ga", 0.8329, 0.6633, 0.0006], ["Ga", 0.828, 0.1575, 0.9992], ["N", 0.168, 0.6675, 0.0135], ["N", 0.3304, 0.9968, 0.0141], ["N", 0.1729, 0.1719, 0.0158], ["N", 0.3361, 0.5018, 0.0154], ["N", 0.5049, 0.8327, 0.0132], ["N", 0.5046, 0.3327, 0.0124], ["N", 0.6699, 0.6667, 0.0149], ["N", 0.8345, 0.999, 0.0154], ["N", 0.6612, 0.1581, 0.0134], ["N", 0.8324, 0.4947, 0.0125], ["N", 0.9975, 0.8353, 0.0137], ["N", 0.9979, 0.3295, 0.0119], ["Ga", 0.1665, 0.6665, 0.0561], ["Ga", 0.3334, 0.9994, 0.0565], ["Ga", 0.1676, 0.1677, 0.0574], ["Ga", 0.3338, 0.5005, 0.0571], ["Ga", 0.5014, 0.834, 0.056], ["Ga", 0.5016, 0.3334, 0.0558], ["Ga", 0.6675, 0.6674, 0.0568], ["Ga", 0.8329, 0.9999, 0.057], ["Ga", 0.6656, 0.1653, 0.0557], ["Ga", 0.8329, 0.4985, 0.0555], ["Ga", 0.9994, 0.8336, 0.0565], ["Ga", 0.9991, 0.3327, 0.0555], ["N", 0.0, 0.5, 0.0704], ["N", 0.1667, 0.8333, 0.0704], ["N", 0.0, 0.0, 0.0704], ["N", 0.1667, 0.3333, 0.0704], ["N", 0.3333, 0.6667, 0.0704], ["N", 0.3333, 0.1667, 0.0704], ["N", 0.5, 0.5, 0.0704], ["N", 0.6667, 0.8333, 0.0704], ["N", 0.5, 0.0, 0.0704], ["N", 0.6667, 0.3333, 0.0704], ["N", 0.8333, 0.6667, 0.0704], ["N", 0.8333, 0.1667, 0.0704], ["Ga", 0.0, 0.5, 0.113], ["Ga", 0.1667, 0.8333, 0.113], ["Ga", 0.0, 0.0, 0.113], ["Ga", 0.1667, 0.3333, 0.113], ["Ga", 0.3333, 0.6667, 0.113], ["Ga", 0.3333, 0.1667, 0.113], ["Ga", 0.5, 0.5, 0.113], ["Ga", 0.6667, 0.8333, 0.113], ["Ga", 0.5, 0.0, 0.113], ["Ga", 0.6667, 0.3333, 0.113], ["Ga", 0.8333, 0.6667, 0.113], ["Ga", 0.8333, 0.1667, 0.113], ["N", 0.1667, 0.6667, 0.1269], ["N", 0.3333, 1.0, 0.1269], ["N", 0.1667, 0.1667, 0.1269], ["N", 0.3333, 0.5, 0.1269], ["N", 0.5, 0.8333, 0.1269], ["N", 0.5, 0.3333, 0.1269], ["N", 0.6667, 0.6667, 0.1269], ["N", 0.8333, 1.0, 0.1269], ["N", 0.6667, 0.1667, 0.1269], ["N", 0.8333, 0.5, 0.1269], ["N", 0.0, 0.8333, 0.1269], ["N", 1.0, 0.3333, 0.1269], ["Ga", 0.1667, 0.6667, 0.1694], ["Ga", 0.3333, 1.0, 0.1694], ["Ga", 0.1667, 0.1667, 0.1694], ["Ga", 0.3333, 0.5, 0.1694], ["Ga", 0.5, 0.8333, 0.1694], ["Ga", 0.5, 0.3333, 0.1694], ["Ga", 0.6667, 0.6667, 0.1694], ["Ga", 0.8333, 1.0, 0.1694], ["Ga", 0.6667, 0.1667, 0.1694], ["Ga", 0.8333, 0.5, 0.1694], ["Ga", 0.0, 0.8333, 0.1694], ["Ga", 1.0, 0.3333, 0.1694], ["N", 0.0, 0.5, 0.1834], ["N", 0.1667, 0.8333, 0.1834], ["N", 0.0, 0.0, 0.1834], ["N", 0.1667, 0.3333, 0.1834], ["N", 0.3333, 0.6667, 0.1834], ["N", 0.3333, 0.1667, 0.1834], ["N", 0.5, 0.5, 0.1834], ["N", 0.6667, 0.8333, 0.1834], ["N", 0.5, 0.0, 0.1834], ["N", 0.6667, 0.3333, 0.1834], ["N", 0.8333, 0.6667, 0.1834], ["N", 0.8333, 0.1667, 0.1834], ["Ga", 0.0, 0.5, 0.2259], ["Ga", 0.1667, 0.8333, 0.2259], ["Ga", 0.0, 0.0, 0.2259], ["Ga", 0.1667, 0.3333, 0.2259], ["Ga", 0.3333, 0.6667, 0.2259], ["Ga", 0.3333, 0.1667, 0.2259], ["Ga", 0.5, 0.5, 0.2259], ["Ga", 0.6667, 0.8333, 0.2259], ["Ga", 0.5, 0.0, 0.2259], ["Ga", 0.6667, 0.3333, 0.2259], ["Ga", 0.8333, 0.6667, 0.2259], ["Ga", 0.8333, 0.1667, 0.2259], ["N", 0.1667, 0.6667, 0.2398], ["N", 0.3333, 1.0, 0.2398], ["N", 0.1667, 0.1667, 0.2398], ["N", 0.3333, 0.5, 0.2398], ["N", 0.5, 0.8333, 0.2398], ["N", 0.5, 0.3333, 0.2398], ["N", 0.6667, 0.6667, 0.2398], ["N", 0.8333, 1.0, 0.2398], ["N", 0.6667, 0.1667, 0.2398], ["N", 0.8333, 0.5, 0.2398], ["N", 0.0, 0.8333, 0.2398], ["N", 1.0, 0.3333, 0.2398], ["H", 0.3333, 1.0, 0.262], ["H", 0.1667, 0.1667, 0.262], ["H", 0.3333, 0.5, 0.262], ["H", 0.5, 0.8333, 0.262], ["H", 0.6667, 0.6667, 0.262], ["H", 0.6667, 0.1667, 0.262], ["H", 0.8333, 0.5, 0.262], ["H", 0.0, 0.8333, 0.262], ["H", 1.0, 0.3333, 0.262], ["O", 0.394, 0.5832, 0.7025], ["O", 0.6695, 0.2711, 0.9583], ["Al", 0.8591, 0.9948, 0.9429], ["Al", 0.0279, 0.4413, 0.7638], ["Zr", 0.1925, 0.8164, 0.8829], ["O", 0.6136, 0.5755, 0.6911], ["Zr", 0.6661, 0.1845, 0.6752], ["O", 0.1056, 0.4459, 0.6992], ["Al", 0.8078, 0.0862, 0.7871], ["O", 0.0158, 0.8165, 0.7543], ["O", 0.5559, 0.7162, 0.8529], ["Al", 0.6857, 0.3278, 0.9206], ["O", 0.3542, 0.658, 0.961], ["O", 0.3108, 0.8206, 0.8522], ["O", 0.4418, 0.0419, 0.6897], ["O", 0.0379, 0.2966, 0.7496], ["O", 0.072, 0.9753, 0.8119], ["N", 0.0747, 0.1479, 0.701], ["O", 0.1825, 0.1347, 0.759], ["Zr", 0.1759, 0.9387, 0.7773], ["Al", 0.6797, 0.6672, 0.9436], ["O", 0.119, 0.77, 0.8076], ["Al", 0.2218, 0.7058, 0.6641], ["O", 0.8624, 0.4332, 0.9061], ["Al", 0.2856, 0.7748, 0.816], ["O", 0.79, 0.4649, 0.8086], ["O", 0.2791, 0.1463, 0.649], ["Al", 0.5594, 0.6399, 0.7236], ["O", 0.2334, 0.3596, 0.9622], ["O", 0.8732, 0.8275, 0.7013], ["O", 0.6914, 0.1744, 0.9092], ["O", 0.8299, 0.0327, 0.7501], ["Al", 0.903, 0.5601, 0.6723], ["Al", 0.3055, 0.9985, 0.9448], ["O", 0.2746, 0.9815, 0.9082], ["O", 0.0187, 0.0892, 0.965], ["O", 0.5476, 0.3497, 0.9149], ["O", 0.8599, 0.9606, 0.851], ["N", 0.9826, 0.1787, 0.8027], ["O", 0.0428, 0.4648, 0.802], ["O", 0.7722, 0.1222, 0.7057], ["O", 0.8558, 0.2392, 0.6489], ["O", 0.4194, 0.4304, 0.8647], ["O", 0.8615, 0.4144, 0.753], ["Al", 0.5677, 0.4677, 0.8877], ["Al", 0.7034, 0.5444, 0.8284], ["N", 0.6517, 0.6451, 0.9059], ["O", 0.2053, 0.5734, 0.7531], ["Al", 0.577, 0.5171, 0.7726], ["O", 0.1441, 0.8531, 0.9602], ["O", 0.7753, 0.0892, 0.961], ["Al", 0.2354, 0.1223, 0.7225], ["O", 0.3045, 0.012, 0.7404], ["Al", 0.4652, 0.6167, 0.6668], ["Al", 0.8652, 0.5705, 0.8825], ["Al", 0.3204, 0.5538, 0.7779], ["O", 0.2235, 0.7006, 0.9159], ["Al", 0.2434, 0.3762, 0.881], ["Al", 0.3636, 0.5152, 0.9449], ["O", 0.6305, 0.8098, 0.711], ["Al", 0.1202, 0.2363, 0.7753], ["O", 0.4439, 0.455, 0.6508], ["Al", 0.0027, 0.803, 0.8307], ["O", 0.065, 0.8913, 0.8655], ["O", 0.1667, 0.9775, 0.6943], ["O", 0.8146, 0.7318, 0.8243], ["O", 0.6296, 0.7533, 0.6507], ["Al", 0.6368, 0.0978, 0.9438], ["Al", 0.9842, 0.7787, 0.9393], ["Al", 0.4165, 0.5526, 0.8364], ["Al", 0.7873, 0.4223, 0.7198], ["O", 0.8261, 0.6429, 0.6521], ["O", 0.5211, 0.5412, 0.962], ["Al", 0.0545, 0.5404, 0.9228], ["N", 0.4528, 0.9678, 0.9558], ["O", 0.5526, 0.5383, 0.8106], ["Al", 0.2192, 0.2572, 0.6736], ["Al", 0.9353, 0.4836, 0.8284], ["O", 0.6742, 0.917, 0.8023], ["Al", 0.0098, 0.9756, 0.6849], ["O", 0.3461, 0.665, 0.6492], ["O", 0.3562, 0.278, 0.6983], ["O", 0.8866, 0.084, 0.9086], ["O", 0.0737, 0.4012, 0.9058], ["O", 0.8846, 0.6019, 0.7095], ["Zr", 0.0289, 0.0399, 0.8873], ["Al", 0.3883, 0.7903, 0.9346], ["Al", 0.8731, 0.729, 0.7319], ["O", 0.2398, 0.388, 0.7943], ["Al", 0.679, 0.9645, 0.7273], ["O", 0.8306, 0.6646, 0.9597], ["N", 0.6912, 0.1596, 0.7851], ["Al", 0.2967, 0.0155, 0.6686], ["O", 0.8528, 0.3871, 0.6866], ["O", 0.9306, 0.3444, 0.8488], ["N", 0.705, 0.4843, 0.8639], ["O", 0.991, 0.6304, 0.8528], ["O", 0.3689, 0.9206, 0.7921], ["O", 0.5185, 0.9392, 0.743], ["Al", 0.0058, 0.0754, 0.8293], ["Al", 0.531, 0.6967, 0.8927], ["Al", 0.5322, 0.3846, 0.6809], ["O", 0.7239, 0.8338, 0.9604], ["O", 0.5807, 0.0353, 0.6457], ["O", 0.7038, 0.645, 0.7474], ["O", 0.1409, 0.3298, 0.6506], ["N", 0.0885, 0.2114, 0.8591], ["O", 0.1913, 0.214, 0.9095], ["Al", 0.7138, 0.3311, 0.7805], ["O", 0.6197, 0.3237, 0.7056], ["Al", 0.0868, 0.3478, 0.8279], ["O", 0.5915, 0.3715, 0.7676], ["Al", 0.2446, 0.5831, 0.7153], ["Zr", 0.8963, 0.2583, 0.8891], ["Al", 0.9437, 0.1659, 0.723], ["Al", 0.3798, 0.93, 0.7204], ["Al", 0.1838, 0.1953, 0.9467], ["O", 0.9932, 0.685, 0.9092], ["O", 0.0165, 0.5198, 0.959], ["O", 0.9379, 0.9348, 0.6502], ["O", 0.271, 0.7522, 0.7024], ["Al", 0.5431, 0.9873, 0.7824], ["O", 0.3583, 0.5297, 0.9075], ["O", 0.4543, 0.5582, 0.7562], ["Al", 0.7547, 0.7357, 0.6724], ["O", 0.2995, 0.1411, 0.9612], ["O", 0.3628, 0.6668, 0.8072], ["O", 0.6131, 0.3218, 0.6509], ["Al", 0.0096, 0.3814, 0.6673], ["O", 0.955, 0.9098, 0.9257], ["O", 0.523, 0.8288, 0.9114], ["N", 0.0465, 0.5603, 0.6513], ["O", 0.2355, 0.4801, 0.8492], ["Al", 0.7134, 0.8276, 0.8317], ["O", 0.2324, 0.8578, 0.6481]]}, "definitions": "The barrier for holes is the channel's valence edge less the insulator's, and that for electrons is the insulator's conduction edge less the channel's. By our own rule, the glass's valence edge passes over one filled level for every 20 anions, which in oxides usually puts it 0.2 to 0.7 eV under the highest, and with nitrogen can put it further. Its conduction edge passes over up to as many empty levels that are spread over fewer than ten atoms.", "run_times": ["r²SCAN and HSE06 on the channel's crystal (4 atoms): 11 s on 16 vCPUs (Intel Xeon).", "melt, quench and vibrations of the glass with PET-MAD, 6 runs (124 atoms): 1,903 to 2,320 s each on 4 vCPUs (AMD EPYC).", "r²SCAN relaxation of the glass in the DFT code, 6 runs (124 atoms): 121 to 415 s each on 16 vCPUs (AMD EPYC, Intel Xeon).", "levels of the glass in the DFT code, once with HSE06 and twice with dielectric-dependent PBE0, 6 runs (124 atoms): 159 to 319 s each on 16 vCPUs (AMD EPYC, Intel Xeon).", "melt and quench of the insulator on the channel with PET-MAD, 10 runs (303 atoms): 1,510 to 3,004 s each on 16 vCPUs (AMD EPYC).", "r²SCAN relaxation of the stack in the DFT code, 10 runs (393 atoms): 268 to 513 s each on 16 vCPUs (AMD EPYC, Intel Xeon)."]}